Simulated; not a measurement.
{"material": "P6/mmm NdGa₂(10-11) on I4₁md NbP(101)", "family": "joints between two conductors", "design": {"substrate": "NbP", "film": "NdGa2", "fit": 1}, "method": "One abrupt interface between two stoichiometric slabs in vacuum, at 0 K, with the film strained to the substrate. Indices are on the axes of each space group's standard setting. Each crystal was relaxed beforehand in r²SCAN+rVV10 in VASP. The learned potential PET-MAD ranked its faces and endings, and with D3 chose the arrangement, and but for magnetic metals and some other magnets set the film's thinning and inner displacements and each slab's far face, which DFT holds as they are. r²SCAN+rVV10 in our DFT code (PAW, 480 eV, dipole correction) relaxed up to 6 Å on each side of the interface, and the same atoms of each slab alone, for up to three pairs of endings. The values are those of the pair with the highest work of separation less the cost of its two cuts, which is the potential's less what the bare slabs gain in DFT.", "check_against_measurements": {"summary": "The works were compared with published values for 30 pairs. The 6 pairs of solid elements, whose values rest on estimated surface energies, were 0.27 J/m² off (root mean square), but the 24 of a metal on a carbide, nitride or boride, mostly measured as liquid drops and then raised by 28% (the median by which the solid metals' calculated surface energies exceed their liquids' measured surface tensions), were 1.3 J/m² too high on average, and their differences hardly beat predicting none (1.15 against 1.26 J/m²). The work functions of 41 faces, nearly all of elements, were 0.31 eV off, and 0.11 eV too low on average. Works between other compounds, and the distance, are unchecked. About a fifth of the library was added after this comparison: most of its magnets, ordered alloys and semimetals, every crystal of over 24 atoms, and those with Pr, Nd or a noble gas.", "properties": {"work of separation": {"bar": "missed, with an error in a change of 1.18 J/m², against a bar of 0.45 and 1.44 for predicting no change", "least_change_taken_as_resolved": "1.45 J/m²"}, "contact potential": {"bar": "missed, with an error in a change of 0.41 eV, against a bar of 0.30 and 0.82 for predicting no change", "least_change_taken_as_resolved": "0.45 eV"}}}, "warnings": ["The 4f electrons of Nd are held in the core, as for a trivalent atom, by pslibrary's PAW files with an added f projector that was set by agreement with VASP.", "Nothing tests how far the two crystals would react in time, or whether this interface could be grown. Other faces, endings or oxygen contents can give very different values."], "substrate": {"formula": "NbP", "space_group": "I4_1md", "lattice_lengths_A": [3.334, 3.334, 11.399], "face": "(101)", "cells_in_the_ending": 1, "outer_planes_before_relaxing": "P, Nb at 0.5 Å, Nb at 1.3 Å, P at 2.4 Å", "on_the_relaxed_bare_face": "each element's outermost atom lies at a depth of 0.0 Å for P and 0.5 Å for Nb", "bare_work_function_eV": 4.51}, "film": {"formula": "NdGa2", "space_group": "P6/mmm", "lattice_lengths_A": [4.232, 4.232, 4.293], "face": "(10-11)", "cells_in_the_ending": 1, "outer_planes_before_relaxing": "Ga, Nd at 0.5 Å, Ga at 0.9 Å, Ga at 2.8 Å", "on_the_relaxed_bare_face": "each element's outermost atom lies at a depth of 0.0 Å for Ga and 0.4 Å for Nd", "note": "The lattice lengths are the unstrained crystal's, and the bare levels the strained film's.", "bare_work_function_eV": 3.94}, "fit": "5 cells of NdGa₂(10-11) on 6 of NbP(101), with [2-1-1-3] along [1-1-1], in 118.8 Å² and 171 atoms; the film is strained by +2.8% and −3.3% in the plane and +0.5% along its normal", "values": {"work_of_separation_J_per_m2": 2.26, "shortest_distance_across_A": 2.34, "contact_potential_eV": -0.56}, "standard_errors": {}, "definitions": {"work_of_separation_J_per_m2": "The energy to part the interface into two relaxed slabs, with the film still strained.", "shortest_distance_across_A": "The shortest distance between an atom of the substrate and one of the film.", "contact_potential_eV": "The film's work function less the substrate's, on the bare faces that join."}, "search": ["the learned potential PET-MAD, with D3's dispersion, relaxed 32 placings of 2 pairs of endings, and has a work of separation of 2.48 J/m² for this one", "NbP ends, before relaxing and in one cell of its face, in P, Nb at 0.5 Å, Nb at 1.3 Å, P at 2.4 Å", "NdGa₂ ends, before relaxing and in one cell of its face, in Ga, Nd at 0.5 Å, Ga at 0.9 Å, Ga at 2.8 Å", "the potential has no spin, and was given La in place of Nd"], "other_endings": ["in the same DFT with NbP ending in P, P at 0.8 Å, Nb at 1.3 Å, Nb at 2.1 Å, which ranks 0.07 J/m² behind: contact potential −1.55 eV and work of separation 2.36 J/m², with a bare work function of 5.49 eV for NbP and Ga–P nearest across (its joined cell's furthest atom, of Ga, moved 0.49 Å)"], "bonding": "shortest distance across 2.34 Å (Ga–P, the film's atom first); contacts within 1.17 times their covalent radii and 0.7 Å of both atoms' shortest: Ga–P 4.2 per nm² at 2.34–2.62 Å, Ga–Nb 10.1 per nm² at 2.62–3.35 Å, Nd–P 5.9 per nm² at 2.70–3.18 Å, Nd–Nb 4.2 per nm² at 3.13–3.41 Å", "structure": {"cell_A": [[1.667, 5.938, 0.0], [-18.339, 5.938, 0.0], [0.0, 0.0, 40.32]], "symbols": "P Nb Nb P P Nb Nb P P Nb Nb P P Nb Nb P P Nb Nb P P Nb Nb P P Nb Nb P P Nb Nb P P Nb Nb P P Nb Nb P P Nb Nb P P Nb Nb P P Nb Nb P P Nb Nb P P Nb Nb P P Nb Nb P P Nb Nb P P Nb Nb P P Nb Nb P P Nb Nb P P Nb Nb P P Nb Nb P P Nb Nb P P Nb Nb P Ga Nd Ga Ga Nd Ga Ga Nd Ga Ga Nd Ga Ga Nd Ga Ga Nd Ga Ga Nd Ga Ga Nd Ga Ga Nd Ga Ga Nd Ga Ga Nd Ga Ga Nd Ga Ga Nd Ga Ga Nd Ga Ga Nd Ga Ga Nd Ga Ga Nd Ga Ga Nd Ga Ga Nd Ga Ga Nd Ga Ga Nd Ga Ga Nd Ga Ga Nd Ga Ga Nd Ga Ga Nd Ga", "substrate_atoms": 96, "positions_from_the_learned_potential_A": [[-13.35, 7.71, 7.25], [-16.67, 5.63, 8.45], [-15.0, 8.24, 9.1], [-13.34, 10.11, 9.6], [-13.34, 6.92, 10.48], [-15.0, 10.54, 11.51], [-15.0, 7.35, 12.33], [-13.34, 9.17, 12.85], [-13.34, 5.97, 13.65], [-15.0, 9.59, 14.7], [-15.01, 6.38, 15.52], [-13.35, 8.2, 16.02], [-15.04, 10.92, 16.86], [-14.97, 8.61, 17.86], [-15.07, 5.3, 18.7], [-13.38, 7.07, 19.14], [-10.01, 7.71, 7.25], [-13.33, 5.63, 8.45], [-11.67, 8.24, 9.1], [-11.67, 4.17, 9.6], [-10.0, 6.92, 10.48], [-13.34, 4.6, 11.51], [-11.67, 7.35, 12.33], [-10.0, 9.17, 12.85], [-10.0, 5.97, 13.65], [-11.68, 9.59, 14.72], [-11.67, 6.38, 15.53], [-10.01, 8.23, 16.04], [-13.35, 5.02, 16.88], [-11.73, 8.66, 17.87], [-11.54, 5.41, 18.61], [-10.01, 7.41, 19.13], [-6.68, 7.71, 7.25], [-10.0, 5.63, 8.45], [-8.34, 8.24, 9.1], [-8.33, 4.17, 9.6], [-6.67, 6.92, 10.48], [-10.0, 4.6, 11.51], [-8.33, 7.35, 12.33], [-8.34, 3.23, 12.85], [-6.67, 5.97, 13.65], [-9.99, 3.66, 14.71], [-8.33, 6.41, 15.51], [-6.65, 8.23, 16.02], [-9.94, 5.02, 16.84], [-8.3, 8.66, 17.83], [-8.36, 5.5, 18.74], [-6.66, 7.25, 19.2], [-5.01, 1.77, 7.25], [-6.67, 5.63, 8.45], [-6.67, 2.3, 9.1], [-5.0, 4.17, 9.6], [-3.34, 6.92, 10.48], [-6.67, 4.6, 11.51], [-5.0, 7.35, 12.33], [-5.0, 3.23, 12.85], [-3.33, 5.97, 13.65], [-6.66, 3.67, 14.72], [-5.0, 6.4, 15.51], [-5.0, 2.31, 16.08], [-6.7, 5.04, 16.86], [-6.71, 2.75, 17.92], [-5.01, 5.37, 18.64], [-3.37, 7.22, 19.03], [-16.68, 7.71, 7.25], [0.0, 5.63, 8.45], [-0.0, 2.3, 9.1], [-16.67, 10.11, 9.6], [-16.67, 6.92, 10.48], [0.0, 4.6, 11.51], [0.0, 1.41, 12.33], [-16.67, 9.17, 12.85], [-16.67, 5.97, 13.65], [-0.0, 3.66, 14.71], [0.0, 0.47, 15.5], [-16.67, 8.23, 16.02], [0.04, 5.04, 16.81], [0.01, 2.79, 17.87], [-16.77, 11.34, 18.71], [-16.71, 7.15, 18.86], [-1.68, 1.77, 7.25], [-3.33, 5.63, 8.45], [-3.33, 2.3, 9.1], [-1.67, 4.17, 9.6], [-1.67, 0.98, 10.48], [-3.33, 4.6, 11.51], [-3.33, 1.41, 12.33], [-1.67, 3.23, 12.85], [0.0, 5.97, 13.65], [-3.34, 3.66, 14.72], [-1.67, 6.41, 15.54], [-1.67, 2.31, 16.07], [-3.36, 5.01, 16.83], [-3.31, 2.78, 17.97], [-1.64, 5.55, 18.52], [-1.6, 1.44, 19.27], [-15.45, 9.12, 33.07], [-17.5, 6.21, 32.81], [0.59, 3.49, 32.33], [-15.4, 5.63, 30.49], [-15.64, 8.87, 29.85], [-17.52, 6.16, 29.46], [-16.74, 10.84, 27.53], [-15.32, 5.75, 27.05], [-15.56, 8.97, 26.58], [-16.44, 7.72, 24.67], [-16.65, 10.99, 24.24], [-15.29, 5.77, 23.8], [-14.44, 10.63, 21.62], [-16.05, 7.8, 21.43], [-16.82, 10.59, 21.24], [-12.12, 6.75, 33.07], [-12.49, 9.77, 32.81], [-14.41, 7.05, 32.33], [-10.39, 9.19, 30.49], [-12.3, 6.49, 29.85], [-12.52, 9.73, 29.46], [-13.41, 8.47, 27.53], [-10.32, 9.31, 27.05], [-12.23, 6.6, 26.58], [-13.12, 5.3, 24.75], [-13.36, 8.58, 24.27], [-10.27, 9.36, 23.8], [-11.3, 8.05, 21.99], [-13.09, 5.39, 21.59], [-13.03, 9.03, 20.38], [-8.79, 4.37, 33.07], [-9.16, 7.39, 32.81], [-11.08, 4.68, 32.33], [-7.06, 6.82, 30.49], [-8.97, 4.12, 29.85], [-9.19, 7.35, 29.46], [-10.08, 6.09, 27.53], [-6.98, 6.94, 27.05], [-8.89, 4.22, 26.58], [-8.06, 8.93, 24.62], [-10.03, 6.18, 24.23], [-7.0, 6.93, 23.78], [-7.98, 5.52, 21.9], [-8.2, 8.86, 21.2], [-10.2, 5.98, 21.0], [-5.45, 2.0, 33.07], [-5.83, 5.02, 32.81], [-6.08, 8.24, 32.33], [-3.73, 4.44, 30.49], [-3.96, 7.68, 29.85], [-5.85, 4.98, 29.46], [-6.74, 3.71, 27.53], [-3.65, 4.56, 27.05], [-5.56, 1.85, 26.58], [-4.77, 6.47, 24.68], [-6.63, 3.78, 24.12], [-3.59, 4.66, 23.52], [-4.43, 3.76, 21.13], [-4.82, 6.84, 21.52], [-6.78, 3.94, 20.45], [-0.45, 5.56, 33.07], [-2.49, 2.64, 32.81], [-2.74, 5.86, 32.33], [-0.39, 2.07, 30.49], [-0.63, 5.31, 29.85], [-2.52, 2.6, 29.46], [-3.41, 1.34, 27.53], [-0.31, 2.19, 27.05], [-0.56, 5.41, 26.58], [-1.48, 4.15, 24.62], [-3.33, 1.47, 24.11], [-0.17, 2.39, 23.56], [-1.1, 0.9, 21.73], [-1.39, 4.03, 21.14], [-3.48, 1.36, 20.93]], "relaxed_positions_A": [[-13.35, 7.71, 7.25], [-16.67, 5.63, 8.45], [-15.0, 8.24, 9.1], [-13.34, 10.11, 9.6], [-13.34, 6.92, 10.48], [-15.0, 10.54, 11.51], [-15.0, 7.35, 12.33], [-13.34, 9.17, 12.85], [-13.34, 5.97, 13.65], [-15.0, 9.6, 14.72], [-15.01, 6.38, 15.53], [-13.34, 8.21, 16.03], [-15.04, 10.93, 16.88], [-14.99, 8.61, 17.86], [-15.07, 5.3, 18.73], [-13.39, 7.09, 19.13], [-10.01, 7.71, 7.25], [-13.33, 5.63, 8.45], [-11.67, 8.24, 9.1], [-11.67, 4.17, 9.6], [-10.0, 6.92, 10.48], [-13.34, 4.6, 11.51], [-11.67, 7.35, 12.33], [-10.0, 9.17, 12.85], [-10.0, 5.97, 13.65], [-11.67, 9.61, 14.73], [-11.66, 6.39, 15.53], [-10.01, 8.24, 16.06], [-13.33, 5.02, 16.92], [-11.73, 8.65, 17.92], [-11.53, 5.47, 18.64], [-9.97, 7.49, 19.25], [-6.68, 7.71, 7.25], [-10.0, 5.63, 8.45], [-8.34, 8.24, 9.1], [-8.33, 4.17, 9.6], [-6.67, 6.92, 10.48], [-10.0, 4.6, 11.51], [-8.33, 7.35, 12.33], [-8.34, 3.23, 12.85], [-6.67, 5.97, 13.65], [-10.0, 3.68, 14.72], [-8.33, 6.42, 15.51], [-6.65, 8.24, 16.04], [-9.93, 5.04, 16.87], [-8.3, 8.68, 17.87], [-8.33, 5.54, 18.78], [-6.64, 7.31, 19.26], [-5.01, 1.77, 7.25], [-6.67, 5.63, 8.45], [-6.67, 2.3, 9.1], [-5.0, 4.17, 9.6], [-3.34, 6.92, 10.48], [-6.67, 4.6, 11.51], [-5.0, 7.35, 12.33], [-5.0, 3.23, 12.85], [-3.33, 5.97, 13.65], [-6.67, 3.68, 14.72], [-5.0, 6.4, 15.51], [-5.01, 2.31, 16.06], [-6.7, 5.05, 16.88], [-6.69, 2.76, 17.93], [-5.01, 5.4, 18.64], [-3.4, 7.25, 19.05], [-16.68, 7.71, 7.25], [0.0, 5.63, 8.45], [0.0, 2.3, 9.1], [-16.67, 10.11, 9.6], [-16.67, 6.92, 10.48], [0.0, 4.6, 11.51], [0.0, 1.41, 12.33], [-16.67, 9.17, 12.85], [-16.67, 5.97, 13.65], [-0.0, 3.67, 14.71], [-0.0, 0.47, 15.52], [-16.67, 8.24, 16.01], [-0.01, 5.05, 16.83], [0.02, 2.78, 17.89], [-16.78, 11.43, 18.69], [-16.68, 7.17, 18.87], [-1.68, 1.77, 7.25], [-3.33, 5.63, 8.45], [-3.33, 2.3, 9.1], [-1.67, 4.17, 9.6], [-1.67, 0.98, 10.48], [-3.33, 4.6, 11.51], [-3.33, 1.41, 12.33], [-1.67, 3.23, 12.85], [0.0, 5.97, 13.65], [-3.34, 3.68, 14.72], [-1.67, 6.43, 15.51], [-1.67, 2.32, 16.07], [-3.33, 5.03, 16.85], [-3.33, 2.77, 17.93], [-1.64, 5.61, 18.57], [-1.62, 1.5, 19.3], [-15.41, 9.19, 32.93], [-17.46, 6.27, 32.67], [0.63, 3.55, 32.19], [-15.36, 5.69, 30.35], [-15.59, 8.93, 29.71], [-17.48, 6.23, 29.32], [-16.7, 10.91, 27.38], [-15.28, 5.81, 26.91], [-15.52, 9.04, 26.43], [-16.46, 7.69, 24.64], [-16.63, 10.96, 24.15], [-15.26, 5.81, 23.71], [-14.49, 10.61, 21.66], [-16.2, 7.79, 21.45], [-16.89, 10.58, 21.16], [-12.08, 6.81, 32.93], [-12.45, 9.83, 32.67], [-14.37, 7.12, 32.19], [-10.35, 9.26, 30.35], [-12.26, 6.56, 29.71], [-12.48, 9.79, 29.32], [-13.37, 8.53, 27.38], [-10.28, 9.38, 26.91], [-12.19, 6.66, 26.43], [-13.1, 5.34, 24.64], [-13.35, 8.59, 24.1], [-10.24, 9.4, 23.68], [-11.21, 8.07, 21.88], [-13.12, 5.41, 21.53], [-13.12, 8.96, 20.51], [-8.75, 4.44, 32.93], [-9.12, 7.46, 32.67], [-11.04, 4.74, 32.19], [-7.02, 6.88, 30.35], [-8.93, 4.18, 29.71], [-9.15, 7.42, 29.32], [-10.04, 6.15, 27.38], [-6.94, 7.0, 26.91], [-8.85, 4.29, 26.43], [-8.08, 8.92, 24.59], [-10.03, 6.21, 24.15], [-6.99, 6.99, 23.69], [-7.95, 5.59, 21.87], [-8.1, 8.86, 21.26], [-10.22, 5.89, 21.03], [-5.41, 2.06, 32.93], [-5.79, 5.08, 32.67], [-6.04, 8.3, 32.19], [-3.69, 4.51, 30.35], [-3.92, 7.75, 29.71], [-5.81, 5.04, 29.32], [-6.7, 3.78, 27.38], [-3.61, 4.63, 26.91], [-5.52, 1.91, 26.43], [-4.78, 6.53, 24.61], [-6.65, 3.83, 24.05], [-3.61, 4.65, 23.59], [-4.48, 3.62, 21.43], [-4.83, 6.79, 21.49], [-6.72, 3.95, 20.51], [-0.41, 5.63, 32.93], [-2.45, 2.71, 32.67], [-2.7, 5.93, 32.19], [-0.35, 2.13, 30.35], [-0.59, 5.37, 29.71], [-2.48, 2.67, 29.32], [-3.37, 1.4, 27.38], [-0.27, 2.25, 26.91], [-0.52, 5.47, 26.43], [-1.46, 4.17, 24.58], [-3.35, 1.49, 24.07], [-0.22, 2.33, 23.59], [-1.13, 0.87, 21.79], [-1.43, 4.01, 21.24], [-3.51, 1.32, 20.99]], "largest_force_eV_per_A": 0.023}, "run_times": ["structure search with the learned potential PET-MAD and D3 (171 atoms): 330 s on 16 vCPUs (AMD EPYC).", "r²SCAN+rVV10 relaxation of a slab in our DFT code, 5 runs (75 to 171 atoms): 148 to 1,609 s each on 16 vCPUs (AMD EPYC, Intel Xeon).", "r²SCAN+rVV10 single point of a slab in our DFT code, 2 runs (171 atoms): 314 to 342 s each on 60 vCPUs (Intel Xeon).", "r²SCAN+rVV10 single point of a slab in our DFT code, 3 runs (75 to 96 atoms): 79 to 124 s each on 16 vCPUs (AMD EPYC, Intel Xeon)."]}